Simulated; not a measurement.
{"formula": "CaNb4O6", "space_group": "P4/mmm", "property": "band gap", "method": {"name": "HSE06, without phonons or spin–orbit coupling", "program": "dft", "known_error": "In our tests HSE06 closed several narrow gaps, of up to 0.3 eV, and an optical one of 0.75 eV. A zero can also be false where the real crystal has a lower symmetry."}, "notes": ["The calculation keeps the crystal's symmetry, so it could miss a gap that needs orbitals or charges to order, or atoms to pair."], "structure": {"cell": {"a": 4.164, "c": 8.003}, "sites": [["Ca", "1a", 0, 0, 0], ["Nb", "2e", 0, 0.5, 0.5], ["Nb", "2h", 0.5, 0.5, 0.2498], ["O", "1b", 0, 0, 0.5], ["O", "1c", 0.5, 0.5, 0], ["O", "4i", 0, 0.5, 0.2327]], "relaxed_in": "r²SCAN", "starting_structure": "a calculated one from the Alexandria database"}, "values": {"band_gap_eV": 0.0}, "ground_state": {"method": "r²SCAN", "program": "dft", "energy_above_hull_meV_per_atom": 94, "band_gap_eV": 0.0, "magnetic_order": "none"}, "run_times": {"this_property": ["HSE06 single point with band energies (11 atoms, 128 k-points, bands at 3 k-points): 37 s on 16 vCPUs (AMD EPYC).", "HSE06 single point (11 atoms, 128 k-points): 33 s on 16 vCPUs (AMD EPYC).", "Together these used 19 vCPU-minutes."]}}